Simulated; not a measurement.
{"formula": "SrS", "space_group": "Fm-3m", "property": "Bader charges", "method": {"name": "r²SCAN+rVV10, with Bader's analysis of the density", "program": "our DFT code", "known_error": "In our tests on over 100 crystals, our DFT code's and VASP's mean charges of an element differed by 0.01 e in the median, and by about 0.3 e at most, in perchlorates, where our DFT code's match a calculation with all the electrons."}, "notes": ["A Bader charge is not an oxidation state: in a salt it's usually smaller, and in an alloy it also counts how the atoms share the space.", "Our own script averages the atoms' charges, and gives any maximum of the density on a bond between two like atoms of a non-metal or metalloid to those atoms.", "The remaining notes are on the crystal's structure and ground state.", "The gap in r²SCAN+rVV10 is typically 20 to 30% too narrow, by our tests."], "values": {"mean_charges_e": {"Sr": 1.52, "S": -1.52}, "mean_basin_volumes_Å3": {"Sr": 18.8, "S": 35.6}}, "structure": {"cell": {"a": 6.017}, "sites": [["Sr", "4a", 0, 0, 0], ["S", "4b", 0.5, 0.5, 0.5]], "relaxed_in": "r²SCAN+rVV10", "starting_structure": "a measured one from the Crystallography Open Database"}, "ground_state": {"method": "r²SCAN+rVV10", "program": "our DFT code", "energy_above_hull_meV_per_atom": 0, "magnetic_order": "none"}, "run_times": {"this_property": ["Our DFT code, r²SCAN+rVV10 single point with Bader charges (2 atoms, 9×9×9 k-mesh): 2 s on 4 vCPUs (AMD EPYC)."]}}